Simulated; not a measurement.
{"formula": "La3Rh7Ir2", "space_group": "R-3m", "property": "electric field gradients and quadrupole couplings", "method": {"name": "r²SCAN", "program": "dft", "known_error": "These runs use's own PAW data, which differ from the ground state's."}, "notes": ["The gradients are for atoms at rest. Vzz is the tensor's principal value of largest size. A coupling is the size of eQVzz/h, for the isotope's tabulated quadrupole moment Q (Stone, IAEA, INDC(NDS)-0833, 2021). A site's number counts its element's sites in the structure's order.", "Spin–orbit coupling is left out, which can move the gradients at and beside Ir. In our tests it moved some heavy elements' by next to nothing, and Bi's in Bi₂Se₃ by over half."], "caution": "Some of these results are doubtful; see the notes after them.", "values": {"sites": {"La1": {"Vzz_1e21_V_per_m2": 16.8, "asymmetry": 0.0, "isotope": "139La", "quadrupole_coupling_size_MHz": 83.5, "highest_NQR_line_MHz": 17.9}, "La2": {"Vzz_1e21_V_per_m2": 1.01, "asymmetry": 0.0, "isotope": "139La", "quadrupole_coupling_size_MHz": 5.04, "highest_NQR_line_MHz": 1.08}, "Rh1": {"Vzz_1e21_V_per_m2": -7.4, "asymmetry": 0.0}, "Rh2": {"Vzz_1e21_V_per_m2": -4.94, "asymmetry": 0.46}, "Ir": {"Vzz_1e21_V_per_m2": -7.51, "asymmetry": 0.0, "Vzz_axis": "along c", "isotope": "191Ir", "quadrupole_coupling_size_MHz": 148, "highest_NQR_line_MHz": 74.0}}}, "structure": {"cell": {"a": 5.343, "c": 26.545}, "sites": [["La", "3a", 0, 0, 0], ["La", "6c", 0, 0, 0.1383], ["Rh", "3b", 0, 0, 0.5], ["Rh", "18h", 0.165, 0.835, 0.4136], ["Ir", "6c", 0, 0, 0.3319]], "relaxed_in": "r²SCAN", "starting_structure": "a calculated one from the Alexandria database"}, "ground_state": {"method": "r²SCAN", "program": "dft", "energy_above_hull_meV_per_atom": 50, "magnetic_order": "none"}, "notes_on_the_results": {"notes": ["By Löwdin's projections in the DFT code, Ir's d orbitals hold 7.94 electrons, and dxy + dx²−y² − (dxz + dyz)/2 − dz² is +0.35, with z along the axis of Vzz. These counts move charge from anions to cations, so they compare only between sites with like neighbours, and to about 0.03 electron. A positive imbalance makes Vzz more positive, but uneven p orbitals, which aren't counted, often outweigh it.", "The gradient at Ir is less sure than the known error says.", "At La1, La2, Rh1 and Rh2, a coarser mesh of k-points may change the gradient by up to a quarter, or by 0.04 × 10²¹ V/m² where it is small."]}, "run_times": {"this_property": ["r²SCAN single point with electric field gradients (12 atoms, 864 k-points): 2.0 min on 4 vCPUs (Intel Xeon).", "r²SCAN single point with electric field gradients on a coarser k-mesh as a check (12 atoms, 500 k-points): 34 s on 4 vCPUs (Intel Xeon).", "r²SCAN single point (12 atoms, 500 k-points): 62 s on 4 vCPUs (Intel Xeon).", "Together these used 15 vCPU-minutes."]}}